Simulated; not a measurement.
{"conductor": "Co (hcp)", "space_group": "P6_3/mmc (194)", "shape": "a free-standing (11-20) film", "atoms_in_the_bare_cut's_repeat": "Co18", "nominal_thickness_nm_at_PBEsol's_lattice": 1.1, "series": ["The (11-20) films of Co (hcp)", "Conductors' bare films of about 1.15 nm in thickness"], "about": "The ballistic conductance counts the channels that are open along the current, with the atoms at rest. It's the most that this perfect periodic structure could pass, with ideal contacts, and isn't a resistivity: a real line conducts far less once it's longer than a mean free path, and roughness can scatter its surface's states most.", "method": "Plane-wave PAW DFT in VASP, in PBEsol, r²SCAN and RPBE, at 450 eV, with the datasets Co, about 15 Å of vacuum and no dipole correction. The structure is PBEsol's, and in r²SCAN and RPBE it's scaled evenly to that method's own bulk volume, without being relaxed again. The self-consistent run, which gives the work function, has a Gaussian smearing of 0.06 eV, and k-points that span 60 Å or more. In its fixed potential we took the bands and their slopes at 132 k-points in PBEsol. Our own script then continued each level linearly across its cell of that mesh, found the chemical potential at 300 K, and averaged the number of open channels over the electrons' energies. The bulk's values are calculated likewise, along the same direction. The nominal thickness is that of a layer that holds the conductor's atoms at the bulk's mean volume for an atom. The excess energy is at 0 K, over as much of the bulk crystal as its atoms make. 1 fΩ m² is 10⁻¹⁵ Ω m², and one quantum is 77.5 µS.", "structure_found_by": "It's a flat cut through the crystal. It keeps PBEsol's bulk lattice along its plane, in the shortest repeat. PBEsol relaxed all its atoms, both as cut and from a shaken start with no symmetry. The shaken one ended no lower, to within 7 meV, so PBEsol then relaxed the other. Longer repeats and other packings weren't searched, so it needn't be the lowest form, and a real film might reconstruct or break up. PBEsol's relaxation has 0.1 eV of smearing, and k-points that span 40 Å or more. With those it also tried a start with parallel moments and one with mixed signs. As in the bulk, it was relaxed with moments, and the lowest state was kept. The other methods start from its moments. Each method's final run also started from larger moments, whose state is taken, with no further relaxation, if it's over 3 meV lower. Another magnetic order may be lower still.", "tests": "Our sums gave free electrons' exact conductance within 1% in one, two and three dimensions, but they can miscount at a node or a small gap, usually upwards, unless the mesh there is very fine. Several metals' bulk conductances are within about 1% of those that a second code, our DFT code, gave by another method, and CoSi's and CuAl2's within 3%. A finer mesh moved most tested bulks' by at most about 1%. In seven films, of Cu, Ru, Mo, NiAl, MoP, CoSi and NbAs, a cutoff of 600 eV, 5 Å more vacuum, denser k-points or a finer mesh for the bands moved r²SCAN's conductance by at most 1.1%, its excess energy by 0.4% and its work function by 0.03 eV (0.7%). ", "lab_check": "The conductance hasn't been checked against measurements. The work functions missed our check, on 24 clean faces of ten elements, in films of 1.5 nm or more, against Derry, Kern and Worth's recommended values (as arXiv:1902.07811 quotes them). On average r²SCAN's were 0.28 eV (5.9%) off, PBEsol's 0.20 eV (4.2%) and RPBE's 0.41 eV (8.7%), mostly too low, where our mark was 5%. Their changes between faces were 38 to 43% off, against a mark of 35%, though about 89% had the right sign.", "doubts": ["Some of these results are doubtful; see the notes after them."], "results": {"PBEsol": {"ballistic_conductance_along": {"[0001]": {"in_quanta_of_2e2_over_h_per_nm_of_width": 14.9, "per_area_of_the_cross_section_per_fOhm_m2": 1.05, "the_bulk's_per_fOhm_m2": 1.39, "over_the_bulk's": 0.754, "quanta_with_the_chemical_potential_shifted_by_eV": {"-0.2": 14.1, "-0.1": 15.1, "+0.1": 15.8, "+0.2": 16.0}, "percent_in_the_up_spin": 43, "conductivity_over_the_bulk's_if_all_states_had_one_lifetime": 0.762}, "[1-100]": {"in_quanta_of_2e2_over_h_per_nm_of_width": 10.8, "per_area_of_the_cross_section_per_fOhm_m2": 0.761, "the_bulk's_per_fOhm_m2": 1.09, "over_the_bulk's": 0.7, "quanta_with_the_chemical_potential_shifted_by_eV": {"-0.2": 11.0, "-0.1": 11.2, "+0.1": 11.1, "+0.2": 11.7}, "percent_in_the_up_spin": 63, "conductivity_over_the_bulk's_if_all_states_had_one_lifetime": 0.758}}, "density_of_states_at_the_chemical_potential_per_eV_and_atom_of_the_conductor": 0.827, "the_bulk's_density_of_states": 0.832, "work_function_eV": 4.54, "excess_energy_eV_per_atom": 0.344, "excess_energy_per_nominal_surface_J_m2": 2.94, "moments_in_the_atoms'_spheres_muB": {"least": 1.55, "most": 1.86, "sum": 29.62}}, "r²SCAN": {"lengths_scaled_by": 1.0093, "ballistic_conductance_along": {"[0001]": {"in_quanta_of_2e2_over_h_per_nm_of_width": 14.4, "per_area_of_the_cross_section_per_fOhm_m2": 1.0, "the_bulk's_per_fOhm_m2": 1.37, "over_the_bulk's": 0.735, "quanta_with_the_chemical_potential_shifted_by_eV": {"-0.2": 14.2, "-0.1": 14.8, "+0.1": 14.4, "+0.2": 16.0}, "percent_in_the_up_spin": 47, "conductivity_over_the_bulk's_if_all_states_had_one_lifetime": 0.773}, "[1-100]": {"in_quanta_of_2e2_over_h_per_nm_of_width": 13.0, "per_area_of_the_cross_section_per_fOhm_m2": 0.905, "the_bulk's_per_fOhm_m2": 1.03, "over_the_bulk's": 0.879, "quanta_with_the_chemical_potential_shifted_by_eV": {"-0.2": 12.2, "-0.1": 13.0, "+0.1": 12.5, "+0.2": 13.7}, "percent_in_the_up_spin": 53, "conductivity_over_the_bulk's_if_all_states_had_one_lifetime": 0.822}}, "density_of_states_at_the_chemical_potential_per_eV_and_atom_of_the_conductor": 0.814, "the_bulk's_density_of_states": 0.786, "work_function_eV": 4.5, "excess_energy_eV_per_atom": 0.29, "excess_energy_per_nominal_surface_J_m2": 2.44, "moments_in_the_atoms'_spheres_muB": {"least": 1.8, "most": 2.04, "sum": 33.56}}, "RPBE": {"lengths_scaled_by": 1.0247, "ballistic_conductance_along": {"[0001]": {"in_quanta_of_2e2_over_h_per_nm_of_width": 14.9, "per_area_of_the_cross_section_per_fOhm_m2": 1.02, "the_bulk's_per_fOhm_m2": 1.34, "over_the_bulk's": 0.764, "quanta_with_the_chemical_potential_shifted_by_eV": {"-0.2": 14.5, "-0.1": 14.6, "+0.1": 15.5, "+0.2": 16.0}, "percent_in_the_up_spin": 44, "conductivity_over_the_bulk's_if_all_states_had_one_lifetime": 0.796}, "[1-100]": {"in_quanta_of_2e2_over_h_per_nm_of_width": 11.0, "per_area_of_the_cross_section_per_fOhm_m2": 0.755, "the_bulk's_per_fOhm_m2": 1.04, "over_the_bulk's": 0.729, "quanta_with_the_chemical_potential_shifted_by_eV": {"-0.2": 11.8, "-0.1": 11.4, "+0.1": 11.3, "+0.2": 11.7}, "percent_in_the_up_spin": 60, "conductivity_over_the_bulk's_if_all_states_had_one_lifetime": 0.755}}, "density_of_states_at_the_chemical_potential_per_eV_and_atom_of_the_conductor": 0.932, "the_bulk's_density_of_states": 0.903, "work_function_eV": 4.27, "excess_energy_eV_per_atom": 0.267, "excess_energy_per_nominal_surface_J_m2": 2.18, "moments_in_the_atoms'_spheres_muB": {"least": 1.65, "most": 1.91, "sum": 31.1}}}, "agreement_on_the_conductance_per_area": {"[0001]": {"range_across_methods_as_percent_of_their_mean": 4, "it_is": "below the bulk's in every method"}, "[1-100]": {"range_across_methods_as_percent_of_their_mean": 19, "it_is": "below the bulk's in every method"}}, "inside_the_film": {"about": "In PBEsol. The shares of the conductance along [0001] weigh each state by its projections on the atoms' spheres, which favour d orbitals.", "layers": 9, "spacings_of_the_top_layers_in_the_bulk_and_here_A": [[1.227, 1.096], [1.227, 1.272], [1.227, 1.225]], "percent_of_the_conductance_by_layer_from_the_top": [["Co2", 10.2], ["Co2", 10.2], ["Co2", 11.9], ["Co2", 11.7], ["Co2", 11.9], ["Co2", 11.7], ["Co2", 11.9], ["Co2", 10.2], ["Co2", 10.2]]}, "structure_in_PBEsol": {"repeat_A": [[3.9624, 0.0, 0.0], [0.0, 4.2505, 0.0]], "currents'_directions": {"[0001]": [1.0, 0.0, 0.0], "[1-100]": [0.0, 1.0, 0.0]}, "atoms_A": [["Co", 2.972, 0.674, 7.576], ["Co", 0.991, -0.674, 7.576], ["Co", 2.972, 2.829, 8.672], ["Co", 0.991, 1.422, 8.672], ["Co", 2.972, 0.71, 9.944], ["Co", 0.991, -0.71, 9.944], ["Co", 2.972, 2.832, 11.168], ["Co", 0.991, 1.418, 11.168], ["Co", 2.972, 0.715, 12.4], ["Co", 0.991, -0.715, 12.4], ["Co", 2.972, 2.832, 13.632], ["Co", 0.991, 1.418, 13.632], ["Co", 2.972, 0.71, 14.856], ["Co", 0.991, -0.71, 14.856], ["Co", 2.972, 2.829, 16.128], ["Co", 0.991, 1.422, 16.128], ["Co", 2.972, 0.674, 17.224], ["Co", 0.991, -0.674, 17.224]], "their_moments_muB": [1.87, 1.87, 1.6, 1.6, 1.61, 1.61, 1.59, 1.59, 1.56, 1.56, 1.59, 1.59, 1.61, 1.61, 1.6, 1.6, 1.87, 1.87]}, "notes_on_the_results": {"doubts": ["A start with moments didn't settle or gave no result, so a lower magnetic state may be missed."]}, "run_times": ["PBEsol relaxation of a bulk crystal, in VASP, 2 runs (2 atoms): 19 to 57 s each on 16 vCPUs (AMD EPYC).", "PBEsol bands of a bulk crystal, in VASP (2 atoms): 169 s on 16 vCPUs (AMD EPYC).", "r²SCAN relaxation of a bulk crystal, in VASP, 2 runs (2 atoms): 47 to 175 s each on 16 vCPUs (AMD EPYC).", "r²SCAN bands of a bulk crystal, in VASP (2 atoms): 511 s on 16 vCPUs (AMD EPYC).", "RPBE relaxation of a bulk crystal, in VASP, 2 runs (2 atoms): 31 to 58 s each on 16 vCPUs (AMD EPYC).", "RPBE bands of a bulk crystal, in VASP (2 atoms): 154 s on 16 vCPUs (AMD EPYC).", "PBEsol relaxation of a film, in VASP, 3 runs (18 atoms): 866 to 1,610 s each on 16 vCPUs (AMD EPYC, Intel Xeon).", "PBEsol single point of a film, in VASP, 3 runs (18 atoms): 541 to 18,166 s each on 16 vCPUs (AMD EPYC).", "single point or bands in VASP, with no result: 15,009 s on 16 vCPUs (Intel Xeon).", "PBEsol bands of a film, in VASP (18 atoms): 2,253 s on 16 vCPUs (Intel Xeon).", "PBEsol single point of a bulk crystal, in VASP (2 atoms): 361 s on 16 vCPUs (AMD EPYC).", "r²SCAN bands of a film, in VASP (18 atoms): 9,442 s on 16 vCPUs (AMD EPYC).", "r²SCAN single point of a film, in VASP (18 atoms): 6,168 s on 16 vCPUs (AMD EPYC).", "r²SCAN single point of a bulk crystal, in VASP (2 atoms): 728 s on 16 vCPUs (AMD EPYC).", "RPBE bands of a film, in VASP (18 atoms): 2,205 s on 16 vCPUs (Intel Xeon).", "RPBE single point of a film, in VASP (18 atoms): 2,067 s on 16 vCPUs (AMD EPYC).", "RPBE single point of a bulk crystal, in VASP (2 atoms): 201 s on 16 vCPUs (Intel Xeon)."]}